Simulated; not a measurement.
{"formula": "Mg2SbN3", "space_group": "Cmc2_1", "property": "surface energy and band edges", "of": {"face": "(1 0 0)", "termination": "Mg, with N at 0.10 Å beneath it as cut"}, "method": {"name": "r²SCAN on a slab, with HSE06 for the band edges that are marked so", "program": "dft", "known_error": "In our tests on ten faces, ionisation energies were on average 0.4 eV off in HSE06 and 0.8 in r²SCAN, and up to 1.1 and 1.7 too low (MgO), and seven faces' affinities 0.3 and 0.4 eV off on average, and up to 0.9 and 1.2; the surface energy is untested."}, "notes": ["The cut breaks 12.7 Mg–N (2.07 Å) bonds per nm², for the two new faces together.", "The slab is bare and stoichiometric. A learned potential (PET-OMat) chose its cut and starting positions, from which r²SCAN relaxed it, with its middle held. A reconstruction may have been missed.", "The values leave out spin–orbit coupling.", "The remaining notes are on the crystal's structure and ground state.", "The gap in r²SCAN is typically 20 to 30% too narrow, by our tests."], "values": {"surface_energy_J_per_m2": 1.41, "ionisation_energy_eV": 5.02, "electron_affinity_eV": 3.04, "ionisation_energy_hse06_eV": 5.51, "electron_affinity_hse06_eV": 2.81, "gap_at_face_eV": 1.98, "tensile_surface_stress_averaged_over_directions_N_per_m": 0.2, "outer_atoms_move_out_from_slab_middle_A": {"Mg": -0.16}}, "structure": {"cell": {"a": 10.257, "b": 5.897, "c": 5.357}, "sites": [["Mg", "8b", 0.1703, 0.1622, 0], ["Sb", "4a", 0, 0.3244, 0.4942], ["N", "4a", 0, 0.347, 0.8752], ["N", "8b", 0.1606, 0.1745, 0.3893]], "relaxed_in": "r²SCAN", "starting_structure": "a calculated one from the Materials Project", "slab": {"atoms": 36, "thickness_A": 15.4, "surface_cell": {"a": 5.36, "b": 5.9, "gamma": 90.0}}}, "ground_state": {"method": "r²SCAN", "program": "dft", "energy_above_hull_meV_per_atom": 0, "magnetic_order": "none"}, "notes_on_the_results": {"notes": ["The remaining notes are on the crystal's structure and ground state.", "An estimate puts this formula's other structure higher. It rests on a stored DFT result in the DFT code's r²SCAN+rVV10, shifted by a fit to the scale of the DFT code's r²SCAN. Only the shift depends on a structure that a learned potential relaxed."]}, "run_times": {"this_property": ["The learned potential PET-OMat, first guess at the structure, which DFT may not use (12 atoms): 8 s on 4 vCPUs (AMD EPYC).", "The learned potential PET-OMat, screening and relaxations of candidate slabs, 4 runs (at most 128 atoms): from 61 s (1 face) to 8.0 min (12 faces) on 16 vCPUs (AMD EPYC), summing to 12 min.", "r²SCAN relaxation in a fixed cell, 3 runs (cell with vacuum): from 22 s (24 atoms, 9 k-points, 4 steps) to 78 s (48 atoms, 6 k-points, 5 steps) on 4 vCPUs, summing to 2.5 min.", "r²SCAN relaxation in a fixed cell, 3 runs (cell with vacuum, 4 steps): from 14 s (36 atoms, 9 k-points) to 27 s (72 atoms, 6 k-points) on 16 vCPUs (AMD EPYC), summing to 57 s.", "r²SCAN single point, 12 runs: from 7 s (12 atoms, 72 k-points) to 68 s (48 atoms, 8 k-points, cell with vacuum) on 4 vCPUs, summing to 5.0 min.", "r²SCAN single point, 4 runs (cell with vacuum): from 15 s (36 atoms, 16 k-points) to 69 s (36 atoms, 100 k-points) on 16 vCPUs (AMD EPYC), summing to 2.3 min.", "r²SCAN single point with band energies, 3 runs (cell with vacuum): from 35 s (36 atoms, 16 k-points, bands at 28 k-points) to 74 s (72 atoms, 8 k-points, bands at 18 k-points) on 16 vCPUs (AMD EPYC), summing to 2.8 min.", "r²SCAN single point with band energies, 2 runs (12 atoms, bands at 1 k-point): 8 s (64 k-points) and 8 s (48 k-points) on 4 vCPUs (AMD EPYC).", "HSE06 single point with band energies (12 atoms, 64 k-points, bands at 2 k-points): 18 s on 16 vCPUs (AMD EPYC).", "HSE06 single point, 3 runs (cell with vacuum): from 84 s (24 atoms, 9 k-points) to 9.2 min (48 atoms, 6 k-points) on 16 vCPUs (AMD EPYC), summing to 13 min.", "Together these used 8.9 vCPU-hours.", "These runs were for 4 cuts of its faces together."]}}